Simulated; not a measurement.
{"formula": "OsSi", "space_group": "P2_13", "property": "the gap and the moments in a hybrid functional", "method": {"name": "a hybrid functional, starting from the crystal as relaxed in r²SCAN", "program": "dft", "settings": {"hybrid": "B3LYP"}, "run_in": "B3LYP", "as_run": ["The DFT code calculated the crystal as relaxed in r²SCAN, with no atom moved, in B3LYP, which has 20% exact exchange at every range, with parameters fitted to molecules."], "in_general": "Bands and any moments are made self-consistent in the hybrid from the ground state's magnetic order, with atoms held and without spin–orbit coupling. The less a crystal screens, the more exact exchange it needs. In our tests against 125 nonmagnetic solids' measured gaps, HSE06 was mostly nearer where PBE0 gave under 5 eV, which averaged 0.5 too wide. PBE0 was nearer above. Beyond 6.5 eV both fell short. The DFT code gives the levels and the moments, and our own scripts find the band edges among them."}, "notes": ["The DFT code calculated the crystal as relaxed in r²SCAN, with no atom moved, in B3LYP, which has 20% exact exchange at every range, with parameters fitted to molecules."], "structure": {"cell": {"a": 4.758}, "sites": [["Os", "4a", 0.1264, 0.1264, 0.1264], ["Si", "4a", 0.4145, 0.4145, 0.4145]], "relaxed_in": "r²SCAN", "starting_structure": "a measured one from the Crystallography Open Database"}, "values": {"band_gap_by_B3LYP_in_eV": 1.49}, "notes_on_the_results": {"notes": ["Band gap (B3LYP): 1.49 eV, indirect, from a point near k = (0.29, 0, 0) to a point near k = (0.4, 0.04, 0). At their nearest, the two edges' k-points lie 0.15 Å⁻¹ apart. The least direct gap is 1.55 eV, at a point near k = (0.35, 0, 0). r²SCAN's own gap is 0.61 eV, and its least direct gap is 0.67 eV. Here k is in the reciprocal axes of the conventional cell."]}, "run_times": {"this_calculation": ["B3LYP single point (8 atoms, 128 k-points): 12 s on 16 vCPUs (AMD EPYC).", "B3LYP single point with band energies (8 atoms, 128 k-points, bands at 3 k-points): 18 s on 16 vCPUs (AMD EPYC).", "Together these used 8.0 vCPU-minutes."]}}